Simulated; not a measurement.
{"formula": "Hf2Zn", "space_group": "I4/mmm", "property": "Bader charges", "method": {"name": "r²SCAN, with Bader's analysis of the density", "program": "our DFT code", "known_error": "In our tests on over 100 crystals, our DFT code's and VASP's mean charges of an element differed by 0.01 e in the median, and by about 0.3 e at most, in perchlorates, where our DFT code's match a calculation with all the electrons."}, "notes": ["A Bader charge is not an oxidation state: in a salt it's usually smaller, and in an alloy it also counts how the atoms share the space.", "Our own script averages the atoms' charges, and gives any maximum of the density on a bond between two like atoms of a non-metal or metalloid to those atoms.", "Electrons between the atoms, as in an electride, count as an atom's unless the density has a maximum there.", "The values leave out spin–orbit coupling."], "caution": "Some of these results are doubtful; see the notes after them.", "values": {"mean_charges_e": {"Hf": null, "Zn": -1.15}, "mean_basin_volumes_Å3": {"Hf": 18.4, "Zn": 20.3}, "electrons_outside_the_atoms_per_formula_unit": null}, "structure": {"cell": {"a": 3.234, "c": 11.2}, "sites": [["Hf", "4e", 0, 0, 0.3416], ["Zn", "2a", 0, 0, 0]], "relaxed_in": "r²SCAN", "starting_structure": "a calculated one from the Materials Project"}, "ground_state": {"method": "r²SCAN", "program": "our DFT code", "energy_above_hull_meV_per_atom": 0, "magnetic_order": "none"}, "notes_on_the_results": {"notes": ["The density has maxima away from the nuclei, whose 0.31 electrons per formula unit belong to no atom.", "Some are so faint that a small change of the density could remove them. Hf has +0.73 e with them and about +0.58 without, so its charge is not settled.", "The basins leave out 2% of the cell, where the density is under 0.001 electrons per bohr³ or belongs to no atom."]}, "run_times": {"this_property": ["Our DFT code, r²SCAN single point with Bader charges (3 atoms, 3,888 k-points): 18 s on 4 vCPUs (AMD EPYC)."]}}